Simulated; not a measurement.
{"formula": "CoPt", "space_group": "C2/m", "property": "magnetocrystalline anisotropy and orbital moments", "method": {"name": "r²SCAN with spin–orbit coupling, in the projected form, by second variation, summed by tetrahedra", "program": "dft", "known_error": "On 20 ferromagnetic metals in our tests, given their measured structures and orders, it had the measured easy direction for 16 and the anisotropy constant within a factor of two for 10, but another order can reverse its sign. r²SCAN has no unique form for spins that can tilt. On 60 random magnets with small cells, in the DFT code but with smearing, older PAW data and coarser k-meshes, the spin–orbit part in its multicollinear form, which we trust less, differed from the projected form's by a median of 21%, and had the other sign for 6. In the projected form, second variation came within 10% of self-consistent runs for 56 of the 58 of those that had both."}, "notes": ["The anisotropy field is 2K/M, the magnetic hardness is √(K/μ₀M²), and the bound on the energy product is for a coercivity as large as that field.", "With so heavy an element, second variation can be a third off a self-consistent result.", "The anisotropy is for 0 K, and includes the dipolar energy. We haven't tested the orbital moments against measurements.", "The remaining notes are on the crystal's structure and ground state.", "r²SCAN puts the magnetic metals Cr, Fe and Co too low in energy beside many of their compounds, so one that has been made can seem unstable, most of all where that element is among its competing phases.", "r²SCAN can give a metal moments that are too large, or that the real one lacks, and can choose the wrong order."], "caution": "The crystal's structure or ground state is in some doubt; see the notes after the results.", "structure": {"cell": {"a": 9.505, "b": 2.678, "c": 4.575, "beta": 114.11}, "sites": [["Co", "4i", 0.1347, 0, 0.309], ["Pt", "4i", 0.3827, 0, 0.2011]], "relaxed_in": "r²SCAN", "starting_structure": "a calculated one from the Alexandria database"}, "values": {"anisotropy_constant_MJ_per_m3": 7.68, "anisotropy_energy_meV_per_magnetic_atom": 1.3, "easy_axis": "[−0.85 0 1]", "hard_axis": "b", "direction_is_clear_of_the_k_point_error": true, "anisotropy_field_T": 18, "magnetic_hardness_parameter": 2.89, "bound_on_the_energy_product_kJ_per_m3": 230, "spin_magnetisation_T": 1.07, "orbital_moments_μB": {"spins along [−0.85 0 1]": {"Co": 0.08, "Pt": 0.083}, "spins along [0.38 0 1]": {"Co": 0.08, "Pt": 0.1}}}, "measured": ["Measured on CoPt (P4/mmm): magnetic anisotropy constant 4.9 MJ/m³.", "Measured on CoPt (phase not stated): magnetic anisotropy constant 4.9 MJ/m³ (K1).", "Measured on CoPt (L1_0, P4/mmm): saturation magnetisation 0.99 T (298 K).", "Measured on CoPt (L1_0, P4/mmm): saturation magnetisation 1.01 T (298 K).", "Measured on CoPt (L1_0, P4/mmm): saturation magnetisation 1.02 T."], "ground_state": {"method": "r²SCAN", "program": "dft", "energy_above_hull_meV_per_atom": 54, "magnetic_order": "ferromagnetic"}, "notes_on_the_results": {"notes": ["Spin–orbit coupling is added to the collinear state by second variation. In r²SCAN the spin moments within atomic spheres are Co 2.17, Pt 0.42 μB. The magnetic atoms are taken to be those of Co.", "The easiest direction is [−0.85 0 1]. Spins along [0.38 0 1] cost 1.27 meV per magnetic atom more, and along b, the hardest, 1.53. The barrier between the first two is K = 7.68 MJ/m³, to within about 0.26 from the k-points and how they are summed.", "In meV per magnetic atom, the energy along [0.38 0 1] less that along [−0.85 0 1] is made of +1.30 from spin–orbit coupling in second variation with smearing, −0.01 from removing the smearing and −0.02 from the dipolar fields between the atoms (without a sample's shape). Half the change in each element's spin–orbit energy is Co −0.44, Pt +1.63. That splits what two elements cause together equally between them, and would add up to the first part if second order were exact.", "Orbital moments are means over a site's atoms, projected on orthogonalised (Löwdin) atomic orbitals, in second variation, and positive where parallel to the atom's spin.", "The dipolar part is summed over the spin density of the run without spin–orbit coupling. It leaves out each atom's field on itself, taking an atom to be all the points that lie nearest to it.", "In its projected form, r²SCAN sees the spin density only along the direction that is being tested, so a tilt of the spins away from that direction has no exchange field.", "The finest k-mesh has 6,272 points. The directions' energies are summed on it by tetrahedra, which have no smearing but converge more slowly with the k-mesh. The density, the spin and orbital moments and the elements' shares have a Gaussian smearing of 0.1 eV. The PAW data and the cutoff, of 627 eV, are the defaults of the DFT code.", "The remaining notes are on the crystal's structure and ground state.", "Another structure of this formula, a measured one (COD 1525472) in space group P4/mmm, lies 52 meV per atom below the crystal."]}, "run_times": {"this_property": ["r²SCAN single point (4 atoms, 784 k-points, spin-polarised): 45 s on 4 vCPUs (Intel Xeon).", "NumPy and SciPy, dipolar sum over the spin density: 2 s on 4 vCPUs (Intel Xeon).", "r²SCAN single point with force-theorem magnetic anisotropy, continued from the converged state (4 atoms, 784 k-points, 6,272-point k-mesh for the non-self-consistent bands, spin-polarised): 4.7 min on 4 vCPUs (Intel Xeon).", "Together these used 22 vCPU-minutes."]}}